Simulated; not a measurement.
{"formula": "C6H2BrF3", "space_group": "Pc", "property": "orbital make-up of the electronic states", "method": {"name": "r²SCAN+rVV10, with Löwdin's projections of the states", "program": "our DFT code", "known_error": "In our tests on 61 crystals, our DFT code and VASP agreed within 0.05 eV on a centre and 1 point on a share nine times in ten, but another choice of orbitals often changes a share by 10 to 60% of itself, and typically moves a centre by 0.1 eV, or by 0.3 for an early metal's d and 0.7 for a metal's p."}, "notes": ["Our DFT code projects the states on free atoms' orbitals, made orthogonal by Löwdin's method, and our own script averages over energy, so counts and shares are approximate.", "A shell's centre is the mean energy of the middle 80% of its filled states, over all its element's atoms, and its marks are the means around their 10% and 90% points. Its count includes its share of the bonds, so a formally empty shell has one too.", "What a shell has below the lowest energy that is counted, as in the 2s bands of N, O and F, is left out, so its count can be short.", "Energies are from the valence-band top, and states are counted down to −12 eV. A shell may have gaps between its marks, so its centre is a mean and needn't be a level. Weight in a distant band can pull a mark far out, and the centre too.", "The shares of the highest filled and the lowest empty state are means over any states that are degenerate with them. Those within 0.3 eV can differ, since a flatter band nearby can outweigh that state.", "The rest of the states lies in shells that aren't named, such as most elements' outer s, or in no orbital, as between the atoms.", "These states are calculated without spin–orbit coupling, which would split Br 4p.", "The remaining notes are on the crystal's structure and ground state.", "In a crystal of molecules, the gap in r²SCAN+rVV10 was typically 35 to 45% narrower than by G₀W₀ in our tests."], "structure": {"cell": {"a": 5.912, "b": 3.798, "c": 13.401, "beta": 97.59}, "sites": [["C", "2a", 0, 0.0709, 0], ["C", "2a", 0.0195, 0.1251, 0.8989], ["C", "2a", 0.1659, 0.176, 0.0767], ["C", "2a", 0.2162, 0.2921, 0.8767], ["C", "2a", 0.3574, 0.3391, 0.0491], ["C", "2a", 0.3881, 0.4013, 0.9501], ["H", "2a", 0.1452, 0.1298, 0.1545], ["H", "2a", 0.5383, 0.4679, 0.4302], ["Br", "2a", 0.796, 0.9675, 0.7963], ["F", "2a", 0.2409, 0.3493, 0.7801], ["F", "2a", 0.5215, 0.4425, 0.122], ["F", "2a", 0.8147, 0.0929, 0.5244]], "relaxed_in": "r²SCAN+rVV10", "starting_structure": "a measured one from the Crystallography Open Database"}, "values": {"filled_shells": {"C 2p": {"electrons_per_atom": 2.5, "centre_eV": -5.17, "lower_mark_eV": -9.7, "upper_mark_eV": -0.5}, "H 1s": {"electrons_per_atom": 0.7, "centre_eV": -5.99, "lower_mark_eV": -9.3, "upper_mark_eV": -3.9}, "Br 4p": {"electrons_per_atom": 5.0, "centre_eV": -2.32, "lower_mark_eV": -5.7, "upper_mark_eV": -0.6}, "F 2p": {"electrons_per_atom": 5.3, "centre_eV": -5.88, "lower_mark_eV": -9.3, "upper_mark_eV": -3.2}}, "shares_within_0.3_eV_of_the_valence_band_top_percent": {"C 2p": 59, "Br 4p": 30, "F 2p": 10, "the rest": 1}, "shares_within_0.3_eV_of_the_conduction_band_bottom_percent": {"C 2p": 79, "Br 4p": 6, "F 2p": 5, "the rest": 10}, "shares_of_the_highest_filled_state_percent": {"C 2p": 54, "Br 4p": 36, "F 2p": 9, "the rest": 1}, "shares_of_the_lowest_empty_state_percent": {"C 2p": 83, "F 2p": 5, "Br 4p": 2, "the rest": 9}}, "ground_state": {"method": "r²SCAN+rVV10", "program": "our DFT code", "energy_above_hull_meV_per_atom": 290, "magnetic_order": "none"}, "notes_on_the_results": {"notes": ["The remaining notes are on the crystal's structure and ground state.", "Its volume ends 5% smaller than in the measured structure from which it began. The calculation leaves out thermal and zero-point expansion."]}, "run_times": {"this_property": ["Our DFT code, r²SCAN+rVV10 single point with density of states (24 atoms, 105 k-points, 750-point k-mesh for the density of states): 67 s on 16 vCPUs (AMD EPYC)."]}}